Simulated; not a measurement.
{"formula": "C12H14AgN7O3", "space_group": "C2/c", "property": "Bader charges", "method": {"name": "r²SCAN+rVV10, with Bader's analysis of the density", "program": "our DFT code", "known_error": "In our tests on over 100 crystals, our DFT code's and VASP's mean charges of an element differed by 0.01 e in the median, and by about 0.3 e at most, in perchlorates, where our DFT code's match a calculation with all the electrons."}, "notes": ["Sites are numbered by element in the order of the structure's list, and are given only where an element's atoms differ by 0.05 e or more.", "A Bader charge is not an oxidation state: in a salt it's usually smaller, and in an alloy it also counts how the atoms share the space.", "Our own script averages the atoms' charges, and gives any maximum of the density on a bond between two like atoms of a non-metal or metalloid to those atoms.", "The remaining notes are on the crystal's structure and ground state.", "r²SCAN+rVV10 puts Cu's and Ag's filled d levels too high, so such a compound's gap is typically 0.6 to 1.1 eV too narrow, and can close."], "structure": {"cell": {"a": 12.222, "b": 10.738, "c": 10.749, "beta": 108.69}, "sites": [["Ag", "4e", 0, 0.2023, 0.25], ["C", "8f", 0.0923, 0.2268, 0.0132], ["C", "8f", 0.1295, 0.0335, 0.1097], ["C", "8f", 0.1352, 0.1854, 0.9157], ["C", "8f", 0.1698, 0.0081, 0.5077], ["C", "8f", 0.2019, 0.2175, 0.6019], ["C", "8f", 0.2005, 0.3495, 0.5518], ["O", "4e", 0, 0.6049, 0.25], ["O", "8f", 0.0699, 0.4296, 0.208], ["N", "4e", 0, 0.489, 0.25], ["N", "8f", 0.0904, 0.1493, 0.1103], ["N", "8f", 0.1734, 0.0703, 0.9119], ["N", "8f", 0.204, 0.1288, 0.5], ["H", "8f", 0.0629, 0.3214, 0.0163], ["H", "8f", 0.1324, 0.024, 0.6935], ["H", "8f", 0.1383, 0.2491, 0.8386], ["H", "8f", 0.1228, 0.2046, 0.6266], ["H", "8f", 0.1186, 0.3656, 0.4723], ["H", "8f", 0.2052, 0.4155, 0.6301], ["H", "8f", 0.2238, 0.2976, 0.3094]], "relaxed_in": "r²SCAN+rVV10", "starting_structure": "a measured one from the Crystallography Open Database"}, "values": {"mean_charges_e": {"Ag": 0.62, "C": 0.56, "O": -0.58, "N": -0.96, "H": 0.08}, "charges_of_unlike_sites_e": {"C1": 0.5, "C2": 0.54, "C3": 0.58, "C4": 1.04, "C5": 0.34, "C6": 0.34, "N1": 0.87, "N2": -1.3, "N3": -1.28, "N4": -1.23, "H1": 0.12, "H2": 0.13, "H3": 0.1, "H4": 0.04, "H5": 0.03, "H6": 0.1, "H7": 0.06}, "mean_basin_volumes_Å3": {"Ag": 20.9, "C": 8.4, "O": 16.3, "N": 11.9, "H": 5.6}}, "ground_state": {"method": "r²SCAN+rVV10", "program": "our DFT code", "energy_above_hull_meV_per_atom": 342, "magnetic_order": "none"}, "run_times": {"this_property": ["Our DFT code, r²SCAN+rVV10 single point with Bader charges (74 atoms, 60 k-points): 35 s on 16 vCPUs (AMD EPYC)."]}}